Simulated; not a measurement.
{"formula": "K3ErSi3O8(OH)2", "space_group": "Pnma", "property": "point defect", "of": {"defect": "K vacancy", "site": ["K", "8d", 0.1379, 0.0151, 0.4135]}, "method": {"name": "HSE06 supercell at one k-point, with the atoms held where r²SCAN left them after a search in PBEsol, and corrected for its size", "program": "VASP 6.6.1, with our DFT code for the band gap and the permittivities, and pydefect 0.10.1 for the correction", "known_error": "This sort of defect wasn't checked systematically, but donors' levels deeper than 0.1 eV were 0.3 eV from measured ones on average, and anion vacancies' 0.5 eV; it binds localised holes less deeply than our study in r²SCAN, by up to 2 eV in the widest gaps."}, "notes": ["The remaining notes are on the crystal's structure and ground state.", "Er is calculated as trivalent, with its 4f electrons held in the core, so their moment and levels are left out. Its PAW file is pslibrary's, regenerated with an added f projector that was set by agreement with VASP.", "The gap in r²SCAN is usually too narrow, but the 4f levels that are left out, above all Pr's and Tb's, can really lie inside a wide gap, and make the real one narrower still."], "caution": "Some of these results are doubtful; see the notes after them.", "structure": {"cell": {"a": 13.141, "b": 13.466, "c": 5.846}, "sites": [["K", "4c", 0.1273, 0.25, 0.0815], ["K", "8d", 0.1379, 0.0151, 0.4135], ["Er", "4c", 0.4596, 0.25, 0.9135], ["H", "8d", 0.0713, 0.0619, 0.8859], ["Si", "4c", 0.2474, 0.25, 0.5853], ["Si", "8d", 0.0986, 0.6035, 0.9126], ["O", "4c", 0.1261, 0.25, 0.5756], ["O", "4c", 0.2962, 0.25, 0.8351], ["O", "8d", 0.0313, 0.6307, 0.1354], ["O", "8d", 0.0429, 0.6305, 0.6765], ["O", "8d", 0.1305, 0.0166, 0.9133], ["O", "8d", 0.2128, 0.6532, 0.9336]], "relaxed_in": "r²SCAN", "starting_structure": "a calculated one from the Materials Project"}, "values": {"host_band_gap_eV": 6.53, "stable_charges": [0, -1], "further_charges_may_be_stable": true, "transition_levels": [{"charges": "0/-1", "above_valence_band_eV": 0.71, "below_conduction_band_eV": 5.82}]}, "ground_state": {"method": "r²SCAN", "program": "our DFT code", "energy_above_hull_meV_per_atom": 0, "magnetic_order_without_4f_moments": "none"}, "notes_on_the_results": {"notes": ["Charges from +1 to −1 were calculated, in a supercell of 152 atoms whose images lie 11.7 Å apart. There, at one mean-value k-point, away from Γ, VASP relaxed six defect structures with PBEsol, and then, with r²SCAN, the best at each charge that the defect held. A relaxation stops, often at its first step in the second functional, once it is predicted to gain under 4 meV more in the first or 8 meV in the second, and that gain is counted. One that runs out of steps may have up to 50 meV left. The size correction (after Kumagai and Oba) uses a static permittivity of 6.5 to 12.2 by axis. Of two sites it is on the one that is lowest at a charge of −1, by 0.16 eV in PBEsol. Its other charges were started only there, and on another site its levels may differ.", "VASP then ran HSE06 on two of the defect's structures and on the perfect cell, with the atoms held. Those are the states that were stable in r²SCAN or might become so, and the hybrid hasn't tested any other charge. The valence-band top is the perfect cell's highest level, moved by r²SCAN's step from its k-point to the true top, and the gap of 6.5 eV is HSE06's by our DFT code. The 4f electrons of Er are held in the core, so any band edge, level or trapping that they would bring is left out.", "As the Fermi level rises through the gap, the defect's charge goes from 0 to −1. (0/−1) lies 0.71 eV above the valence-band top and 5.82 eV below the conduction-band bottom. No positive state was found to be stable in the gap (but no starting structure put a second hole into the first one's distortion).", "Counting from the valence-band top, the study from r²SCAN's energies, in the same gap, has (0/−1) at 1.73 eV. That study's energy at a charge of 0 isn't plain r²SCAN's, whose self-interaction tends to spread a carrier. The trapped hole's energy is taken from its orbital, as calculated in the same structure without that carrier.", "At a charge of −1, its 7 nearest O (at first 2.71 to 3.07 Å away) move about 0.1 Å outwards, and its 2 nearest H (at first 2.96 to 3.27 Å away) move by under 0.05 Å on average. At a charge of 0, with one unpaired electron and 65% of the atoms' spin on one O, its 7 nearest O (at first 2.71 to 3.07 Å away) move about 0.05 Å outwards, and its 2 nearest H (at first 2.96 to 3.27 Å away) move by under 0.05 Å on average.", "With self-interaction taken out, the study in r²SCAN traps a hole 1.73 eV from the valence-band top, at a charge of 0. Methods can differ by half an eV or more on such a carrier, even on one structure.", "HSE06 often makes so wide a gap too narrow, by a few tenths of an eV or, in the widest, by over 2 eV, so levels may lie further from one edge or both than is given, and one just inside the true gap may be missed."]}, "run_times": {"this_property": ["Our DFT code, r²SCAN single point (76 atoms, 8 k-points): 34 s on 4 vCPUs (AMD EPYC).", "Our DFT code, HSE06 single point (76 atoms, 6 k-points): 3.7 min on 32 vCPUs (AMD EPYC).", "Our DFT code, r²SCAN single point with band energies (76 atoms, 45 k-points, bands at 4 k-points): 25 s on 16 vCPUs (AMD EPYC).", "Our DFT code, r²SCAN DFPT Γ-point phonons, permittivity and Born charges with their ground state (76 atoms, 8 k-points): 67 min on 16 vCPUs (AMD EPYC).", "pydefect, finite-size charge corrections, 16 runs: 2 to 5 s each on 4 vCPUs, summing to 48 s.", "Its runs, timed or not, include those on the perfect crystal, and the semilocal search for the defect's structures."]}}